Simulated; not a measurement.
{"formula": "SrTiO3", "space_group": "Pm-3m", "property": "point defect", "of": {"defect": "interstitial Sr"}, "method": {"name": "HSE06 supercell at one k-point, with the atoms relaxed from where r²SCAN left them after a search in PBEsol, and corrected for its size, with r²SCAN's changes of energy in a larger supercell of 130 atoms", "program": "VASP 6.6.1, with our DFT code for the band gap and the permittivities, and pydefect 0.10.1 for the correction", "known_error": "This sort of defect wasn't checked systematically, but donors' levels deeper than 0.1 eV were 0.3 eV from measured ones on average, and anion vacancies' 0.5 eV; those tests had no larger supercell and no relaxation in the hybrid."}, "notes": ["Only its likeliest places were calculated, so a lower one may have been missed. Only the nearest neighbours are listed, so longer bonds may be left out.", "A shallow level's depth isn't the hybrid's own, since the model takes its mass and permittivity from the study in r²SCAN. In such a compound of Ti, HSE06's gap may be too wide as well as too narrow, and the levels' depths err with it.", "The remaining notes are on the crystal's structure and ground state.", "The gap in r²SCAN is typically 20 to 30% too narrow, by our tests."], "caution": "Some of these results are doubtful; see the notes after them.", "values": {"host_band_gap_eV": 3.34, "stable_charges": [2, 1, 0], "further_charges_may_be_stable": true, "transition_levels": [{"charges": "+2/+1", "above_valence_band_eV": 3.34, "below_conduction_band_eV": 0.0, "kind": "shallow donor"}, {"charges": "+1/0", "above_valence_band_eV": 3.34, "below_conduction_band_eV": 0.0, "kind": "shallow donor"}]}, "structure": {"cell": {"a": 3.907}, "sites": [["Sr", "1a", 0, 0, 0], ["Ti", "1b", 0.5, 0.5, 0.5], ["O", "3c", 0, 0.5, 0.5]], "relaxed_in": "r²SCAN", "starting_structure": "a measured one from the Crystallography Open Database"}, "ground_state": {"method": "r²SCAN", "program": "our DFT code", "energy_above_hull_meV_per_atom": 0, "magnetic_order": "none"}, "notes_on_the_results": {"notes": ["The perfect crystal gains by a distortion that a defect or a carrier set off in another calculation, so it is probably unstable at 0 K, and these numbers are for the undistorted form.", "Charges from +2 to 0 were calculated, in a supercell of 60 atoms whose images lie 9.6 Å apart. There, at one mean-value k-point, away from Γ, VASP relaxed five defect structures with PBEsol, and then, with r²SCAN, the best at each charge that the defect held. A relaxation stops, often at its first step in the second functional, once it is predicted to gain under 4 meV more in the first or 8 meV in the second, and that gain is counted. One that runs out of steps may have up to 50 meV left. The size correction (after Kumagai and Oba) uses a static permittivity taken as over 200. In our DFT code's perturbation theory with r²SCAN a polar vibration is imaginary, at 87i cm⁻¹, so the crystal has no static permittivity of its own, and that vibration is taken as real and very soft.", "VASP then relaxed the perfect cell and two of the defect's structures in HSE06, on the same lattice. The perfect cell's atoms hardly moved. The valence-band top is the perfect cell's highest level, moved by r²SCAN's step from its k-point to the true top, and the gap of 3.3 eV is HSE06's by our DFT code.", "With r²SCAN, VASP also relaxed the states that are stable or nearly so in a larger supercell, of 130 atoms whose images lie 12.4 Å apart, and corrected them likewise. That changed their energies by −0.34 eV at +2. HSE06 wasn't run in that cell, and its energies at those charges are given the same changes.", "As the Fermi level rises through the gap, the defect's charge goes from +2 to +1, then 0. (+2/+1) is shallow: no deeper state of its electron was found, and a hydrogen-like model with a calculated band mass of 0.9 free-electron masses binds it by under 0.01 eV. (+1/0) is shallow: no deeper state of its electron was found, and a hydrogen-like model with a calculated band mass of 0.9 free-electron masses binds it by under 0.01 eV. No negative state was found to be stable in the gap.", "Counting from the valence-band top, the study from r²SCAN's energies, in the same gap, has (+2/+1) shallow, under 0.01 eV from the conduction-band bottom by a hydrogen-like model; (+1/0) shallow, under 0.01 eV from the conduction-band bottom by a hydrogen-like model.", "At a charge of +2, it has 5 O at 2.26 to 2.71 Å and 1 Sr at 2.44 Å, and one Sr atom has moved 1.2 Å away from it.", "In HSE06 some of the charge is in a band at a charge of +1, so that state is left out.", "The defect's own relaxation in HSE06 gained 0.04 eV at +2.", "No run was made at a negative charge, since the search stops where PBEsol shows no level of the defect's own for more electrons, so such a state isn't ruled out.", "These further numbers aren't settled. A state at a charge of +1 isn't counted, since some of the charge is in a band. If it is counted, then by HSE06's own states, at +2 and +1, (+2/+1) lies 0.49 eV inside the conduction band. The energy of so spread an electron depends on the cell. At its one k-point, the perfect crystal's lowest empty level lies 0.37 eV above the conduction-band bottom, and the electron gains up to 0.18 eV by exchange with itself."]}, "run_times": {"this_property": ["Our DFT code, r²SCAN single point (5 atoms, 128 k-points): 6 s on 4 vCPUs (Intel Xeon Platinum 8259CL).", "Our DFT code, HSE06 single point (5 atoms, 128 k-points): 5 s on 16 vCPUs (AMD EPYC).", "Our DFT code, r²SCAN single point with band energies (5 atoms, 500 k-points, bands at 4 k-points): 4 s on 4 vCPUs (AMD EPYC).", "Our DFT code, r²SCAN DFPT Γ-point phonons, permittivity and Born charges with their ground state (5 atoms, 256 k-points, 256-point k-mesh for the density and further k-points of its own for the field's response): 16 s on 4 vCPUs (Intel Xeon 6975P-C).", "pydefect, finite-size charge corrections, 9 runs: 2 to 3 s each on 4 vCPUs (AMD EPYC), summing to 20 s.", "Its runs, timed or not, include those on the perfect crystal, and the semilocal search for the defect's structures."]}}